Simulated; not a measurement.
{"formula": "MgTiCoPt", "space_group": "F-43m", "property": "orbital make-up of the electronic states", "method": {"name": "r²SCAN, with Löwdin's projections of the states", "program": "our DFT code", "known_error": "In our tests on 61 crystals, our DFT code and VASP agreed within 0.05 eV on a centre and 1 point on a share nine times in ten, but another choice of orbitals often changes a share by 10 to 60% of itself, and typically moves a centre by 0.1 eV, or by 0.3 for an early metal's d and 0.7 for a metal's p."}, "notes": ["Our DFT code projects the states on free atoms' orbitals, made orthogonal by Löwdin's method, and our own script averages over energy, so counts and shares are approximate.", "A shell's centre is the mean energy of the middle 80% of its filled states, over all its element's atoms, and its marks are the means around their 10% and 90% points. Its count includes its share of the bonds, so a formally empty shell has one too.", "Energies are from the Fermi level, and states are counted down to −12 eV, or −17 for Ti 3d. A shell may have gaps between its marks, so its centre is a mean and needn't be a level. Weight in a distant band can pull a mark far out, and the centre too.", "Densities of states are of both spins, and are converged to about 5%, except beside narrow peaks and in dips. Those at the Fermi level are averaged over about 0.1 eV, so beside a steep edge they take in its tail.", "The rest of the states lies in shells that aren't named, such as most elements' outer s, or in no orbital, as between the atoms. Most metals' empty p shells aren't projected on, so their neighbours' counts and shares take in part of that weight.", "These states are calculated without spin–orbit coupling, which would split Pt 5d.", "The remaining notes are on the crystal's structure and ground state.", "r²SCAN puts the magnetic metals Cr, Fe and Co too low in energy beside many of their compounds, so one that has been made can seem unstable, most of all where that element is among its competing phases.", "r²SCAN can give a metal moments that are too large, or that the real one lacks, and can choose the wrong order."], "structure": {"cell": {"a": 6.153}, "sites": [["Mg", "4a", 0, 0, 0], ["Ti", "4b", 0.5, 0.5, 0.5], ["Co", "4c", 0.25, 0.25, 0.25], ["Pt", "4d", 0.75, 0.75, 0.75]], "relaxed_in": "r²SCAN", "starting_structure": "a calculated one from the Alexandria database"}, "values": {"filled_shells": {"Ti 3d": {"electrons_per_atom": 3.0, "centre_eV": -2.31, "lower_mark_eV": -4.9, "upper_mark_eV": -0.5}, "Co 3d": {"electrons_per_atom": 7.9, "centre_eV": -2.09, "lower_mark_eV": -3.8, "upper_mark_eV": -1.1}, "Pt 5d": {"electrons_per_atom": 9.1, "centre_eV": -4.2, "lower_mark_eV": -5.1, "upper_mark_eV": -2.6}}, "states_at_the_fermi_level_per_eV_per_atom": 0.33, "mean_states_per_eV_per_atom_in_ranges_from_the_fermi_level": {"−1.5 to 0 eV": 0.84, "−0.3 to 0 eV": 0.34, "0 to 0.3 eV": 0.33, "0 to 1.5 eV": 0.72}, "shares_at_the_fermi_level_percent": {"Ti 3d": 45, "Co 3d": 14, "Pt 5d": 11, "the rest": 30}, "states_at_the_fermi_level_per_eV_per_atom_of_its_element": {"Ti 3d": 0.59, "Co 3d": 0.18, "Pt 5d": 0.14}}, "ground_state": {"method": "r²SCAN", "program": "our DFT code", "energy_above_hull_meV_per_atom": 37, "magnetic_order": "antiferromagnetic"}, "notes_on_the_results": {"notes": ["Within 1.5 eV of the Fermi level the density of states, per eV and atom and averaged over about 0.1 eV, is highest (2.00) at −1.45 eV. It stays above half of that from −1.63 to −1.23 eV, which reaches beyond those 1.5 eV. Within 1.5 eV of the Fermi level it is lowest (0.33) at the Fermi level."]}, "run_times": {"this_property": ["Our DFT code, r²SCAN single point with density of states (8 atoms, 384 k-points, 2,475-point k-mesh for the density of states, spin-polarised): 32 s on 16 vCPUs (AMD EPYC)."]}}